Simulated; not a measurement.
{"formula": "Mg5CdS6", "space_group": "C2/m", "property": "self-trapping of a carrier as a small polaron", "of": {"carrier": "electron"}, "method": {"name": "r²SCAN supercell at one k-point, searched from several distortions in PBEsol, with the carrier's self-interaction avoided by taking its energy from an orbital of the distorted, neutral cell and its forces from a run with a twentieth of it", "program": "VASP 6.6.1, with our DFT code for the permittivities", "known_error": "In 34 cases in oxides and halides, of which only three were free holes, it agreed with measurement on whether a carrier traps itself."}, "notes": ["A starting distortion around a single atom was calculated for Cd and Mg, and for no other element.", "Only a few of the crystal's bonds and sites were distorted, so a trap elsewhere isn't ruled out.", "The remaining notes are on the crystal's structure and ground state.", "The gap in r²SCAN is typically 20 to 30% too narrow, by our tests."], "structure": {"cell": {"a": 6.436, "b": 11.143, "c": 6.434, "beta": 109.52}, "sites": [["Mg", "2a", 0, 0, 0], ["Mg", "4g", 0, 0.3349, 0], ["Mg", "4h", 0, 0.1674, 0.5], ["Cd", "2d", 0, 0.5, 0.5], ["S", "4i", 0.244, 0, 0.7561], ["S", "8j", 0.2448, 0.1704, 0.2466]], "relaxed_in": "r²SCAN", "starting_structure": "a calculated one from the Alexandria database"}, "values": {"trapping_energy_eV": 0.0}, "ground_state": {"method": "r²SCAN", "program": "our DFT code", "energy_above_hull_meV_per_atom": 26, "magnetic_order": "none"}, "notes_on_the_results": {"notes": ["The supercell has 48 atoms, and its images lie 9.8 Å apart. In that cell, at one mean-value k-point, away from Γ, VASP relaxed four starting distortions with PBEsol, in which none bound the electron, and then the likeliest of them with r²SCAN. In r²SCAN, at that k-point, the undistorted cell's lowest empty orbital is 44% on Cd, 34% on Mg and 22% on S, counting only what lies within spheres about the atoms, which would miss much of it if it is s-like.", "No self-trapped electron was found. From the likeliest starting structure it spread too far to count as localised in both functionals, even when the forces that it exerts on the atoms were artificially increased. So the trapping energy is given as 0. A large polaron, wider than the cell, isn't ruled out."]}, "run_times": {"this_property": ["Our DFT code, r²SCAN single point (12 atoms, 36 k-points): 10 s on 4 vCPUs (AMD EPYC).", "Our DFT code, r²SCAN DFPT Γ-point phonons, permittivity and Born charges with their ground state (12 atoms, 80 k-points, further k-points of its own for the field's response): 46 s on 16 vCPUs (AMD EPYC).", "pydefect, finite-size charge corrections: 3 s on 4 vCPUs (AMD EPYC)."]}}